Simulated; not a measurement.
{"step": "Ru(CH3C(O)CHC(CH2)O)(acac)* → Ru(acac)* + CH3C(O)CHC(CH2)O*", "abbreviations": {"acac": "acetylacetonate, C5H7O2"}, "face": "Ru(10-15)", "about": "Part of a network of reactions for the thermal atomic layer deposition of Ru on itself. The slab was cut from the crystal at rev-vdW-DF2's lattice (a = 2.711, c = 4.276 Å), and is 7.2 Å thick, with its lowest 50% of atoms held. It has narrow (0001) terraces, between steps of both close-packed sorts. In rev-vdW-DF2's tests of this slab with Cl, CO and an adatom, a finer k-mesh than the energies' moved an energy of adsorption by up to 0.01 eV (0.6%), a wider cell (where the site was the same) by 0.01 eV (0.6%), and more held layers by 0.13 eV (7.0%), where the percentages are of those energies' mean size.", "method": "Plane-wave PAW DFT in our DFT code. rev-vdW-DF2 made the structures and vibrations, from starts that learned potentials proposed, and r²SCAN+rVV10, optB88-vdW and RPBE are single points on those structures. optB88-vdW is close kin to rev-vdW-DF2, so their agreement shows little, and RPBE has no dispersion, so it binds large fragments too weakly. A star marks what is adsorbed. Each fragment is alone in its cell on a clean face, where a film that grows is crowded and rough. Energies are electronic, with no zero-point energy unless they say so. The slab is Ru100, with its lowest 50 atoms held, in a cell of 1.69 nm² by 25 Å, with a dipole correction. Its k-mesh is 2×2 shifted for structures and 2×2 shifted for energies, which are extrapolated from a Gaussian smearing of 0.2 eV. Each energy had a search for lower electronic states. rev-vdW-DF2's also tested for a magnet, and the other methods have spin only where it found one. Wavenumbers are with the slab held still, so by the reduced mass the stretch of a bond to one of its atoms is too low, by up to about half where that atom is much the lighter. Reactants and products are each at their lowest found, and apart, from runs that aren't among those timed here. Atoms count as bonded within 1.22 times the sum of their covalent radii plus 0.1 Å, and hollows of different stacking aren't told apart.", "search": "The learned potential PET-MAD began 32 scans, and refined the lowest, which it also tried at 24 other places. Another learned potential climbed from 32 copies of the lowest tops. DFT tried 3 of the lowest paths, and a lower one may exist. Moves between sites and conformers are taken to be faster than the step. One calculator jumped between all these structures, which is the likely cause of any warning on its trajectory's energy.", "known_errors": ["Against 15 barriers of small molecules on Ru, Rh, Ir and NiAl, derived from measurements (three are those of functionals that match molecular beams, one of them RPBE), the mean absolute error was 0.41 eV (46% of the mean size) in rev-vdW-DF2, 0.50 (55%) in r²SCAN+rVV10, 0.35 (39%) in optB88-vdW and 0.16 (18%) in RPBE. On average rev-vdW-DF2 put the 7 from the gas 0.56 eV (77%) too low, the 5 splittings on the surface 0.29 eV (31%) too low and the 3 recombinations 0.28 eV (22%) too high. In rev-vdW-DF2, 29 differences between them of over 0.2 eV (0.87 on average) were 58% off, and 86% had the right sign. So rev-vdW-DF2 missed our pass mark (0.2 eV and 25%, with differences under 50% off and 85% right in sign). RPBE met it. Trends between faces are barely tested. No measured case had a halogen, a precursor or a large ligand, or was on Mo or a silicide.", "In all 26 whole reactions that were checked against tabulated enthalpies (of metal halides, carbonyls and RuO₄), all four methods put the way from the gaseous precursor to the film too far uphill, by a mean 1.6 to 1.9 eV a molecule (47% to 57% of the mean size). Their spread doesn't show this error, and how it's shared among the steps is unknown.", "A random 162 steps were searched again on PET-MAD alone, about three times as hard and from another seed. In rev-vdW-DF2 its top was over 0.1 eV lower (about 14% of a typical barrier) in 24, and that much higher in 11. Only 10 of the lower ones were converged saddles that lead to the products, and those were at most 0.5 eV lower.", "As a test of the program alone, VASP made r²SCAN+rVV10 single points on the same structures for 1099 steps of smaller fragments without spin. Its barriers differed from our DFT code's by a mean 0.004 eV (0.6% of their mean size), and by at most 0.03."], "outcome": "The top is a saddle that was converged on DFT's forces, with a negative curvature along its mode. DFT relaxations from its two sides gave the structures before and after it. Those could stop at 0.05 eV/Å, so either may be a shelf and no true minimum.", "top_above_the_reactants_eV": {"rev-vdW-DF2": 1.06, "r²SCAN+rVV10": 1.09, "optB88-vdW": 1.07, "RPBE": 1.22, "range": "0.16 eV, 14% of their mean size (0.03 eV without RPBE)"}, "reaction_energy_eV": {"rev-vdW-DF2": -0.16, "r²SCAN+rVV10": -0.17, "optB88-vdW": -0.17, "RPBE": 0.0, "range": "0.17 eV, 136% of their mean size (0.01 eV without RPBE)", "signs": "too near zero to tell"}, "rates": {"about": "By transition-state theory, at kT/h over the highest in free energy of the top and the two sides, with no tunnelling, diffusion or count of equivalent paths. Where two fragments meet, a constant is per site, and is to be multiplied by both coverages. The adsorbate's atoms vibrate harmonically on a rigid slab, with imaginary modes and those under 50 cm⁻¹ raised to that, which understates the entropy of what is loosely bound.", "°C": [200, 300, 400], "forward": {"rev-vdW-DF2_zero_point_change_to_the_top_eV": -0.08, "rev-vdW-DF2_prefactor_over_the_top_at_300_°C_per_s": "2.6e+13", "log10_rate_constant_per_s": {"rev-vdW-DF2": [2.8, 4.7, 6.1], "r²SCAN+rVV10": [2.6, 4.5, 5.9], "optB88-vdW": [2.7, 4.6, 6.0], "RPBE": [1.2, 3.4, 4.9], "range": [1.6, 1.3, 1.2], "range_without_RPBE": [0.2, 0.2, 0.2]}}, "backward": {"rev-vdW-DF2_zero_point_change_to_the_top_eV": -0.04, "rev-vdW-DF2_prefactor_over_the_top_at_300_°C_per_s": "1.6e+13", "log10_rate_constant_per_s": {"rev-vdW-DF2": [0.5, 2.8, 4.4], "r²SCAN+rVV10": [0.1, 2.5, 4.1], "optB88-vdW": [0.3, 2.6, 4.2], "RPBE": [0.6, 2.9, 4.4], "range": [0.5, 0.4, 0.3], "range_without_RPBE": [0.4, 0.3, 0.3]}}}, "in_rev-vdW-DF2": {"apart": {"Ru(CH3C(O)CHC(CH2)O)(acac)*": "Ru to 5 Ru; C to 1 Ru (×6); O to 1 Ru (×3)", "Ru(acac)*": "Ru to 5 Ru; O to 1 Ru (×2); C to 1 Ru (×2)", "CH3C(O)CHC(CH2)O*": "C to 1 Ru (×2); O to 1 Ru (×2)"}, "along_the_path": {"before": {"eV_against_the_top_on_the_structures_mesh": -0.95, "parting_Ru1–O6_Å": 2.01, "bonded": "Ru to 5 Ru; C to 1 Ru (×5); O to 1 Ru (×3)"}, "top": {"eV_against_the_top_on_the_structures_mesh": 0.0, "parting_Ru1–O6_Å": 2.36, "bonded": "Ru to 5 Ru; C to 1 Ru (×5); O to 1 Ru (×3)"}, "after": {"eV_against_the_top_on_the_structures_mesh": -0.73, "parting_Ru1–O6_Å": 3.38, "bonded": "Ru to 5 Ru; C to 1 Ru (×5); O to 1 Ru (×4)"}}, "at_the_top": {"bonds_to_the_slab_Å": {"Ru1–Ru(s)": [2.53, 2.54, 2.57, 2.57, 2.65], "C2–Ru(s)": [2.3], "C5–Ru(s)": [2.15], "C7–Ru(s)": [2.38], "O14–Ru(s)": [2.1], "O20–Ru(s)": [2.19], "C21–Ru(s)": [2.25], "C23–Ru(s)": [2.23], "O28–Ru(s)": [1.97]}, "own_bonds_Å": {"C2–C5": 1.46, "Ru1–O6": 2.36, "C5–O6": 1.32, "C5–C7": 1.49, "C7–C9": 1.43, "C9–C10": 1.5, "C9–O14": 1.29, "C15–C19": 1.5, "Ru1–O20": 2.12, "C19–O20": 1.31, "C19–C21": 1.41, "C21–C23": 1.46, "C23–C24": 1.51, "C23–O28": 1.35}, "bader_charge_e": -1.45, "bader_charges_e": {"Ru1": 0.36, "C2": -0.24, "C5": 0.61, "O6": -1.05, "C7": -0.14, "C9": 0.72, "C10": 0.0, "O14": -1.09, "C15": 0.0, "C19": 0.66, "O20": -1.09, "C21": -0.12, "C23": 0.5, "C24": 0.02, "O28": -1.0}, "work_function_eV": {"clean": 4.87, "with_it": 4.28}, "d_band_centre_of_the_bonded_atoms_when_clean_eV": -1.44, "largest_move_of_a_slab_atom_Å": 0.16, "wavenumbers_cm-1": "104i 62 69 76 78 90 93 111 125 126 139 145 155 193 195 208 210 219 251 269 272 279 304 334 367 375 377 410 475 482 507 511 581 598 609 613 665 758 800 839 857 884 889 917 966 975 984 986 988 990 998 1107 1124 1198 1200 1229 1269 1315 1334 1341 1343 1352 1353 1399 1400 1403 1405 1414 1419 1427 1449 2897 2899 2912 2918 2956 2979 2979 2985 3009 3017 3039 3043 3066", "structure_Å": "Ru1 0.00 0.00 0.59; C2 3.96 -0.61 1.55; H3 3.76 -1.51 2.15; H4 5.03 -0.34 1.53; C5 3.06 0.52 1.74; O6 1.80 0.27 2.09; C7 3.63 1.88 1.58; H8 4.69 1.96 1.81; C9 2.84 3.04 1.87; C10 3.47 4.27 2.44; H11 3.26 4.30 3.53; H12 3.03 5.18 2.00; H13 4.56 4.28 2.30; O14 1.56 3.04 1.72; C15 -2.41 1.26 2.65; H16 -1.97 1.89 1.86; H17 -1.64 1.13 3.43; H18 -3.28 1.76 3.08; C19 -2.75 -0.09 2.10; O20 -1.76 -0.74 1.52; C21 -4.03 -0.65 2.25; H22 -4.75 -0.03 2.79; C23 -4.44 -2.04 2.00; C24 -5.80 -2.45 2.52; H25 -6.54 -1.64 2.42; H26 -5.70 -2.72 3.58; H27 -6.16 -3.33 1.97; O28 -3.53 -3.04 1.97; Ru(s) -0.83 1.18 -1.50; Ru(s) 0.51 -1.30 -1.51; Ru(s) -2.08 -1.12 -0.62; Ru(s) 1.06 2.22 -0.14; Ru(s) 2.44 -0.30 -0.15; Ru(s) 3.67 2.05 -0.80; Ru(s) -4.68 -0.88 0.10; Ru(s) -3.35 -3.36 0.04"}}, "notes": ["Whatever has over nine atoms other than H is in a wider cell than the rest. Each energy is taken against its own cell's clean slab."], "run_times": ["a search for a fragment's poses with the learned potential PET-MAD (128 atoms): 2,101 s on 16 vCPUs (Intel Xeon).", "a search for a step's saddles with the learned potential PET-MAD (128 atoms): 3,929 s on 16 vCPUs (Intel Xeon).", "rev-vdW-DF2 search for a saddle and its ends in our DFT code, with the learned potential PET-MAD choosing the steps, 2 runs (128 atoms): 474 to 14,445 s each on 16 vCPUs (AMD EPYC).", "rev-vdW-DF2 relaxation of a slab in our DFT code (100 atoms): 60 s on 16 vCPUs (AMD EPYC).", "rev-vdW-DF2 single point on a slab in our DFT code, with a search for lower electronic states, 3 runs (100 to 128 atoms): 44 to 722 s each on 16 vCPUs (AMD EPYC).", "r²SCAN+rVV10 single point on a slab in our DFT code, with a search for lower electronic states, 2 runs (100 to 128 atoms): 226 to 314 s each on 16 vCPUs (AMD EPYC).", "optB88-vdW single point on a slab in our DFT code, with a search for lower electronic states, 2 runs (100 to 128 atoms): 54 to 206 s each on 16 vCPUs (AMD EPYC, Intel Xeon).", "RPBE single point on a slab in our DFT code, with a search for lower electronic states, 2 runs (100 to 128 atoms): 59 to 75 s each on 16 vCPUs (Intel Xeon).", "searches for saddles and their ends with a learned potential, and not DFT (128 atoms): 35 s on one shared H100.", "rev-vdW-DF2 force constants of an adsorbate by finite differences in our DFT code, 5 runs (128 atoms): 1,340 to 7,901 s each on 16 vCPUs (AMD EPYC, Intel Xeon)."]}